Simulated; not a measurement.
{"formula": "Sc2Te", "space_group": "Immm", "property": "altermagnetism and spin splitting", "method": {"name": "r²SCAN", "program": "dft", "known_error": "Its classing of a given order agreed with a second analysis for all 137 antiferromagnets in our tests, so it is as sure as the calculated order and structure."}, "notes": ["The values leave out spin–orbit coupling.", "The remaining notes are on the crystal's structure and ground state.", "r²SCAN can give a metal moments that are too large, or that the real one lacks, and can choose the wrong order."], "caution": "The crystal's structure or ground state is in some doubt; see the notes after the results.", "structure": {"cell": {"a": 3.748, "b": 5.947, "c": 13.01}, "sites": [["Sc", "4g", 0, 0.2584, 0], ["Sc", "4i", 0, 0, 0.3203], ["Te", "4j", 0.5, 0, 0.1439]], "relaxed_in": "r²SCAN", "starting_structure": "a calculated one from the Alexandria database"}, "values": {"is_altermagnet": false, "largest_spin_moment_within_a_sphere_μB": 0.34}, "ground_state": {"method": "r²SCAN", "program": "dft", "energy_above_hull_meV_per_atom": 54, "magnetic_order": "antiferromagnetic"}, "notes_on_the_results": {"notes": ["In the calculated order, spins are opposed in all of the Sc1–Sc1 pairs at 2.87 Å and in none at 3.07 Å. An element's sites are numbered as they come in the structure. The real crystal's pattern can be another.", "It isn't an altermagnet, since a translation takes one spin's atoms to the other's, which makes the two spins' bands the same at every k-point. None of the orders that were searched is one.", "The remaining notes are on the crystal's structure and ground state.", "The crystal's relaxation began in space group C2/m with 6 atoms in the primitive cell, and ended within 0.03 Å of the higher symmetry of space group Immm.", "The crystal lies 54 meV per atom above another structure of this formula, one from the Materials Project in space group Pnma."]}}